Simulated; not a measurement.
{"formula": "Sr2NiPd3Ge4", "space_group": "P-4m2", "property": "Bader charges", "method": {"name": "r²SCAN, with Bader's analysis of the density", "program": "our DFT code", "known_error": "In our tests on over 100 crystals, our DFT code's and VASP's mean charges of an element differed by 0.01 e in the median, and by about 0.3 e at most, in perchlorates, where our DFT code's match a calculation with all the electrons."}, "notes": ["Sites are numbered by element in the order of the structure's list, and are given only where an element's atoms differ by 0.05 e or more.", "A Bader charge is not an oxidation state: in a salt it's usually smaller, and in an alloy it also counts how the atoms share the space.", "Our own script averages the atoms' charges, and gives any maximum of the density on a bond between two like atoms of a non-metal or metalloid to those atoms.", "Electrons between the atoms, as in an electride, count as an atom's unless the density has a maximum there."], "structure": {"cell": {"a": 4.342, "c": 10.236}, "sites": [["Sr", "2g", 0, 0.5, 0.2489], ["Ni", "1a", 0, 0, 0], ["Pd", "1b", 0.5, 0.5, 0], ["Pd", "2g", 0, 0.5, 0.6313], ["Ge", "1c", 0.5, 0.5, 0.5], ["Ge", "1d", 0, 0, 0.5], ["Ge", "2g", 0, 0.5, 0.8847]], "relaxed_in": "r²SCAN", "starting_structure": "a calculated one from the Alexandria database"}, "values": {"mean_charges_e": {"Sr": 1.41, "Ni": -0.23, "Pd": -0.75, "Ge": -0.08}, "charges_of_unlike_sites_e": {"Pd1": -0.65, "Pd2": -0.8, "Ge1": 0.01, "Ge2": 0.02, "Ge3": -0.18}, "mean_basin_volumes_Å3": {"Sr": 18.0, "Ni": 16.0, "Pd": 21.5, "Ge": 19.1}}, "ground_state": {"method": "r²SCAN", "program": "our DFT code", "energy_above_hull_meV_per_atom": 44, "magnetic_order": "none"}, "run_times": {"this_property": ["Our DFT code, r²SCAN single point with Bader charges (10 atoms, 486 k-points): 62 s on 4 vCPUs (AMD EPYC)."]}}